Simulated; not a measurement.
{"formula": "Rb2SnS3", "space_group": "C2/m", "property": "refractive index and optical absorption", "method": {"name": "r²SCAN+rVV10 by independent particles, moved to HSE06's gap, without excitons, local fields, phonons or spin–orbit coupling", "program": "dft", "known_error": "In our tests on 54 crystals with direct gaps over 1.2 eV, it missed the refractive index measured below the gap by 3% on average, while Abbe numbers were about a quarter too high, and absorption near the edge was often only half the measured."}, "notes": ["The onsets share the error of HSE06's gap. In our tests on 150 semiconductors to which it gave 1 to 4 eV, HSE06 missed the measured gap by 0.3 eV on average, and was up to about 1 eV too narrow in ionic ones.", "The remaining notes are on the crystal's structure and ground state.", "The gap in r²SCAN+rVV10 is typically 20 to 30% too narrow, by our tests."], "structure": {"cell": {"a": 13.905, "b": 6.974, "c": 9.815, "beta": 125.46}, "sites": [["Rb", "4i", 0.0815, 0, 0.3648], ["Rb", "4i", 0.3173, 0, 0.1889], ["Sn", "4i", 0.3729, 0, 0.8062], ["S", "4g", 0, 0.2407, 0], ["S", "4i", 0.1924, 0, 0.7736], ["S", "4i", 0.3788, 0, 0.5729]], "relaxed_in": "r²SCAN+rVV10", "starting_structure": "a calculated one, made by putting other elements into a structure from the Materials Project or the Crystallography Open Database and relaxing it with the learned potential PET-OMat"}, "values": {"refractive_index_at_long_wavelengths": 1.98, "electronic_permittivity": 3.9, "refractive_index_at_589_nm": 2.05, "refractive_index_at_589_nm_by_polarisation": {"along b": 1.98, "at 61° from a": 2.08, "at 26° from c": 2.11}, "birefringence_at_long_wavelengths": 0.113, "birefringence_at_589_nm": 0.129, "abbe_number": 16, "onset_of_direct_absorption_at_1_per_μm_eV": 3.46, "onset_above_band_gap_eV": 0.05, "onset_of_direct_absorption_at_10_per_μm_eV": 3.97, "direct_absorption_at_589_nm_per_μm": 0, "efficiency_of_an_ideal_solar_cell_0.5_μm_thick_by_direct_absorption_percent": 1.4}, "ground_state": {"method": "r²SCAN+rVV10", "program": "dft", "energy_above_hull_meV_per_atom": 0, "magnetic_order": "none"}, "notes_on_the_results": {"notes": ["Every transition is moved up by 0.62 eV, which makes the least direct gap 3.41 eV, as in HSE06. That is also its band gap.", "The transition across r²SCAN+rVV10's least direct gap, at Γ, is allowed: its Kane energy 2|p|²/m is 1.70 eV, as a mean over polarisations. That is summed over the 2 transitions within about 0.03 eV of the lowest.", "Some polarisation reaches 1 per μm at 3.42 eV, and at 3.69 eV all of them do, a spread of 0.28 eV. The first polarisation lies along b and the last at 9° from c, 90° apart.", "Up to 10 eV, the mean ε₂, smoothed by 0.1 eV, has peaks of 3.5 at 4.9 eV, 6.0 at 6.1 eV, 7.3 at 6.9 eV and 6.3 at 7.9 eV."]}, "run_times": {"this_property": ["HSE06 single point with band energies (12 atoms, 30 k-points, bands at 4 k-points): 15 s on 16 vCPUs (AMD EPYC).", "r²SCAN+rVV10 single point with independent-particle optics (12 atoms, 45 k-points, 118 bands, k·p interpolation between the k-points): 48 s on 4 vCPUs (AMD EPYC).", "r²SCAN+rVV10 single point with independent-particle optics (12 atoms, 45 k-points, 1 k-point for the optics, 28 empty bands): 30 s on 4 vCPUs (AMD EPYC).", "Together these used 9.2 vCPU-minutes."]}}